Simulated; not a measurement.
{"formula": "SrCaPd2Zn", "space_group": "Imm2", "property": "plasma frequency and Fermi velocity", "method": {"name": "r²SCAN", "program": "The DFT code and BoltzTraP2 26.3.1", "known_error": "In our tests on 28 metals, its plasma frequencies missed the measured ones by 13% in the median and were mostly too high, most of all in the magnets Fe and FeSn, at 1.7 and 2.6 times the measured."}, "notes": ["BoltzTraP2 interpolated the bands from 298 irreducible k-points. The sums over the Fermi surface are at 300 K, without spin–orbit coupling. The plasma frequency is Drude's, unscreened. All electrons are taken to have one mean free path λ, which isn't calculated. Correlations that make electrons heavier are left out."], "structure": {"cell": {"a": 4.316, "b": 5.781, "c": 9.06}, "sites": [["Sr", "2a", 0, 0, 0], ["Ca", "2a", 0, 0, 0.3932], ["Pd", "4d", 0, 0.2513, 0.6985], ["Zn", "2b", 0, 0.5, 0.1973]], "relaxed_in": "r²SCAN", "starting_structure": "a calculated one from the Open Quantum Materials Database"}, "values": {"plasma_frequency_eV": 4.66, "rms_fermi_velocity_1e5_m_per_s": 6.58, "resistivity_times_mean_free_path_1e-16_ohm_m2": 15.8, "lowest_plasma_frequency_eV": 4.08, "highest_plasma_frequency_eV": 5.4, "resistivity_times_mean_free_path_along_best_axis_1e-16_ohm_m2": 12.7, "resistivity_times_mean_free_path_along_worst_axis_1e-16_ohm_m2": 20.5}, "ground_state": {"method": "r²SCAN", "program": "dft", "energy_above_hull_meV_per_atom": 8, "magnetic_order": "none"}, "notes_on_the_results": {"notes": ["The plasma frequency is 5.40 eV along a, 4.41 along b and 4.08 along c, with a root mean square of 4.66. On their own k-mesh, these sums have 0.44 states per eV and atom at the Fermi level.", "The resistivity times λ is 12.7 × 10⁻¹⁶ Ω m² along a, 16.0 along b and 20.5 along c, with a harmonic mean of 15.8."]}, "run_times": {"this_property": ["r²SCAN single point with band energies, 3 runs (5 atoms, 480 k-points): from 19 s (bands at 136 k-points) to 44 s (bands at 320 k-points) on 4 vCPUs (AMD EPYC), summing to 96 s.", "BoltzTraP2, band interpolation and Boltzmann transport, 2 runs (5 atoms, 4 bands): 8 s (298 irreducible k-points) and 12 s (136 irreducible k-points) on 4 vCPUs (AMD EPYC).", "Together these used 7.7 vCPU-minutes."]}}